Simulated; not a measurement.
{"formula": "Ca3Cu9Ga2", "space_group": "Immm", "property": "relaxed structure and formation energy", "method": {"name": "r²SCAN", "program": "dft", "known_error": "On alloys and other crystals with few anions or none in our tests, it missed measured formation enthalpies by 0.05 eV per atom and volumes by 1.5% on average. Its competing phases and elements may have used any of our builds. Put on one zero, their energies agreed within 0.13 meV per atom in nine of ten, but about one magnetic run in fifty ended in another state."}, "notes": ["The hull is built from a list of measured and predicted phases of these elements, in the same method. Most of those were relaxed by a learned potential and then loosely by DFT, which in a few left the potential's cell as it was.", "In our tests the cohesive energies of 22 transition metals missed by 0.4 eV per atom on average, and a compound carries its elements' errors in proportion.", "The states at the Fermi level are averaged over about 0.1 eV.", "A label such as Ca1 counts that element's sites, in the structure's order.", "The formation energy is relative to fcc Ca, fcc Cu and α-Ga.", "Our list of phases has no other structure of this formula, so none was compared."], "caution": "Some of these results are doubtful; see the notes after them.", "values": {"formation_energy_eV_per_atom": -0.15, "energy_above_hull_meV_per_atom": 74, "cohesive_energy_eV_per_atom": 3.51, "band_gap_eV": 0.0, "states_at_fermi_level_per_eV_per_atom": 0.41, "unenhanced_sommerfeld_coefficient_mJ_per_K2_per_mol_of_atoms": 0.97, "density_g_per_cm3": 5.77, "volume_Å3_per_atom": 17.11, "magnetic_order": "none", "dimensions_of_bonding": 3, "is_polar": false, "nearest_neighbours_Å": {"Cu–Cu": 2.43, "Cu–Ga": 2.45, "Ca–Cu": 2.85}, "neighbours": {"Ca1": "12 Cu (4 at 2.98 and 8 at 3.68 Å), 4 Ga at 3.32 Å and 2 Ca at 3.72 Å", "Ca2": "12 Cu at 2.85 to 3.18 Å, 2 Ga at 3.23 Å and 1 Ca at 3.72 Å [2 more Cu at 3.59 Å]", "Cu1": "4 Cu at 2.45 Å, 4 Ga at 2.96 Å and 4 Ca at 3.18 Å", "Cu2": "5 Cu (1 at 2.43, 3 at 2.45 and 1 at 2.65 Å), 2 Ga at 2.45 Å and 3 Ca (1 at 2.98 and 2 at 3.12 Å)", "Cu3": "5 Cu (1 at 2.43, 2 at 2.45 and 2 at 2.64 Å), 1 Ga at 2.50 Å and 5 Ca (1 at 2.85, 2 at 3.09 and 2 at 3.68 Å)", "Ga": "8 Cu (4 at 2.45, 2 at 2.50 and 2 at 2.96 Å) and 4 Ca (2 at 3.23 and 2 at 3.32 Å)"}, "lowest_mixture_of_other_formulas": [{"formula": "CaCu5", "space_group": "P6/mmm", "share_of_atoms": 0.714, "formation_energy_eV_per_atom": -0.115, "structure_is_from": "the Materials Project"}, {"formula": "Ca2CuGa3", "space_group": "Cm", "share_of_atoms": 0.286, "formation_energy_eV_per_atom": -0.496, "structure_is_from": "Alexandria"}], "energy_above_that_mixture_meV_per_atom": 74}, "structure": {"cell": {"a": 4.115, "b": 9.47, "c": 12.293}, "sites": [["Ca", "2a", 0, 0, 0], ["Ca", "4i", 0, 0, 0.3024], ["Cu", "2d", 0.5, 0, 0.5], ["Cu", "8l", 0, 0.2819, 0.1077], ["Cu", "8l", 0, 0.301, 0.3049], ["Ga", "4h", 0, 0.2246, 0.5]], "relaxed_in": "r²SCAN", "before_relaxation": {"source": "a calculated one from the Alexandria database", "space_group": "Immm", "cell": {"a": 4.23, "b": 8.963, "c": 12.411}, "sites": [["Ca", "2a", 0, 0, 0], ["Ca", "4i", 0, 0, 0.3016], ["Cu", "2d", 0.5, 0, 0.5], ["Cu", "8l", 0, 0.2821, 0.123], ["Cu", "8l", 0, 0.3517, 0.3241], ["Ga", "4h", 0, 0.2128, 0.5]]}}, "notes_on_the_results": {"notes": ["DFT reaches this structure both by itself and after a learned potential has taken the relaxation's first steps. No distortion of lower symmetry was looked for, except any that an order of spins or orbitals brings, so the crystal may be unstable against one.", "The crystal's relaxation moved far from the starting structure.", "No lower state came from starting with parallel spins."]}, "run_times": {"relaxation_and_ground_state": ["The learned potential PET-MAD, first guess at the structure, which DFT may not use (14 atoms): 9 s on 4 vCPUs (AMD EPYC).", "r²SCAN single point, 5 runs (14 atoms): from 14 s (135 k-points, light settings) to 35 s (135 k-points, spin-polarised, light settings) on 4 vCPUs (Intel Xeon), summing to 1.9 min.", "r²SCAN single point (14 atoms, 384 k-points): 13 s on 16 vCPUs (Intel Xeon).", "r²SCAN relaxation, 4 runs (14 atoms): from 8 s (81 k-points, 5 steps) to 27 s (189 k-points, 9 steps) on 16 vCPUs (Intel Xeon), summing to 61 s.", "r²SCAN single point with band energies (14 atoms, 288 k-points, bands at 166 k-points): 47 s on 16 vCPUs (Intel Xeon).", "Together these used 41 vCPU-minutes."]}}